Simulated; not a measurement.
{"formula": "Zr2FeNi3", "space_group": "R-3m", "property": "magnetocrystalline anisotropy and orbital moments", "method": {"name": "r²SCAN with spin–orbit coupling, in the projected form, by second variation, summed by tetrahedra", "program": "dft", "known_error": "On 20 ferromagnetic metals in our tests, given their measured structures and orders, it had the measured easy direction for 16 and the anisotropy constant within a factor of two for 10, but another order can reverse its sign. r²SCAN has no unique form for spins that can tilt. On 60 random magnets with small cells, in the DFT code but with smearing, older PAW data and coarser k-meshes, the spin–orbit part in its multicollinear form, which we trust less, differed from the projected form's by a median of 21%, and had the other sign for 6. In the projected form, second variation came within 10% of self-consistent runs for 56 of the 58 of those that had both."}, "notes": ["The anisotropy is for 0 K, and includes the dipolar energy. We haven't tested the orbital moments against measurements.", "The remaining notes are on the crystal's structure and ground state.", "r²SCAN puts the magnetic metals Cr, Fe and Co too low in energy beside many of their compounds, so one that has been made can seem unstable, most of all where that element is among its competing phases.", "r²SCAN can give a metal moments that are too large, or that the real one lacks, and can choose the wrong order."], "values": {"anisotropy_constant_MJ_per_m3": -1.38, "anisotropy_energy_meV_per_magnetic_atom": -0.74, "easy_plane_at_right_angles_to": "c", "direction_is_clear_of_the_k_point_error": true, "field_that_turns_it_out_of_the_plane_T": 9.9, "spin_magnetisation_T": 0.35, "orbital_moments_μB": {"spins along c": {"Zr": -0.017, "Fe": 0.057, "Ni": 0.024}, "spins along a": {"Zr": -0.014, "Fe": 0.056, "Ni": 0.025}}}, "structure": {"cell": {"a": 4.983, "c": 11.877}, "sites": [["Zr", "6c", 0, 0, 0.3731], ["Fe", "3a", 0, 0, 0], ["Ni", "9d", 0.5, 0, 0.5]], "relaxed_in": "r²SCAN", "starting_structure": "a guess, made by putting other elements into another crystal's structure, and relaxing or resizing it with learned potentials"}, "ground_state": {"method": "r²SCAN", "program": "dft", "energy_above_hull_meV_per_atom": 83, "magnetic_order": "ferromagnetic"}, "notes_on_the_results": {"notes": ["Spin–orbit coupling is added to the collinear state by second variation. In r²SCAN the spin moments within atomic spheres are Zr −0.34, Fe 2.77, Ni 0.40 μB. The magnetic atoms are taken to be those of Fe.", "The spins lie in the plane at right angles to c. Along c they cost 0.74 meV per magnetic atom more, so K = −1.38 MJ/m³, to within about 0.08 from the k-points and how they are summed.", "In meV per magnetic atom, the energy along a less that along c is made of −0.69 from spin–orbit coupling in second variation with smearing, −0.09 from removing the smearing and +0.04 from the dipolar fields between the atoms (without a sample's shape). Half the change in each element's spin–orbit energy is Zr −0.21, Fe −0.15, Ni −0.32. That splits what two elements cause together equally between them, and would add up to the first part if second order were exact.", "Orbital moments are means over a site's atoms, projected on orthogonalised (Löwdin) atomic orbitals, in second variation, and positive where parallel to the atom's spin.", "As a magnet it has no easy axis, and so no magnetic hardness.", "The dipolar part is summed over the spin density of the run without spin–orbit coupling. It leaves out each atom's field on itself, taking an atom to be all the points that lie nearest to it.", "In its projected form, r²SCAN sees the spin density only along the direction that is being tested, so a tilt of the spins away from that direction has no exchange field.", "The finest k-mesh has 13,824 points. The directions' energies are summed on it by tetrahedra, which have no smearing but converge more slowly with the k-mesh. The density, the spin and orbital moments and the elements' shares have a Gaussian smearing of 0.1 eV. The PAW data and the cutoff, of 561 eV, are the defaults of the DFT code."]}, "run_times": {"this_property": ["r²SCAN single point (6 atoms, 8×8×8 k-mesh, spin-polarised): 22 s on 4 vCPUs (Intel Xeon).", "NumPy and SciPy, dipolar sum over the spin density: 4 s on 4 vCPUs (Intel Xeon).", "r²SCAN single point with force-theorem magnetic anisotropy, continued from the converged state, 2 runs (6 atoms, 8×8×8 k-mesh, spin-polarised): 2.4 min (16×16×16 k-mesh for the non-self-consistent bands) and 6.3 min (24×24×24 k-mesh for the non-self-consistent bands) on 4 vCPUs (Intel Xeon).", "Together these used 37 vCPU-minutes."]}}